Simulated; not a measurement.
{"formula": "Fr3Ca2I2Cl5", "space_group": "I4/mmm", "property": "refractive index and optical absorption", "method": {"name": "r²SCAN with spin–orbit coupling, by independent particles, with the shift that would give HSE06's gap without the coupling, and without excitons, local fields or phonons", "program": "dft", "known_error": "In our tests it missed 15 measured gaps of compounds of Tl, Pb or Bi by 0.4 eV on average, mostly too low, and eight refractive indices were 4% too high."}, "notes": ["Each transition is smeared by 0.1 eV, which limits how well an onset is placed.", "The onsets rest on HSE06's gap, which is too narrow in such halides, and leave out excitons, which lower a real edge and so take back part of that error. In our tests on five, that gap lay from 1.5 eV under the measured edge of absorption to 0.3 above it.", "The remaining notes are on the crystal's structure and ground state.", "Nearly all the compounds of Fr from which the hull is built are copies of like elements' compounds, so a missing competing phase is likelier than usual.", "The gap of a halide in r²SCAN+rVV10 is typically 25 to 35% too narrow, by our tests.", "With spin–orbit coupling a gap in r²SCAN+rVV10 is usually too narrow, so it needn't be nearer the real one than the gap without."], "values": {"refractive_index_at_long_wavelengths": 1.76, "electronic_permittivity": 3.08, "refractive_index_at_589_nm": 1.79, "refractive_index_at_589_nm_by_polarisation": {"across c": 1.78, "along c": 1.8}, "birefringence_at_long_wavelengths": 0.015, "birefringence_at_589_nm": 0.017, "abbe_number": 34, "onset_of_direct_absorption_at_1_per_μm_eV": 5.09, "onset_above_band_gap_eV": 0.14, "onset_of_direct_absorption_at_10_per_μm_eV": 5.71, "direct_absorption_at_589_nm_per_μm": 0, "efficiency_of_an_ideal_solar_cell_0.5_μm_thick_by_direct_absorption_percent": 0.0}, "structure": {"cell": {"a": 5.446, "c": 29.773}, "sites": [["Fr", "2a", 0, 0, 0], ["Fr", "4e", 0, 0, 0.1736], ["Ca", "4e", 0, 0, 0.4095], ["I", "4e", 0, 0, 0.3046], ["Cl", "2b", 0, 0, 0.5], ["Cl", "8g", 0, 0.5, 0.0883]], "relaxed_in": "r²SCAN+rVV10", "starting_structure": "a guess, made by putting other elements into another crystal's structure, with its cell estimated from like compounds, by learned potentials and a fit to DFT's volumes"}, "ground_state": {"method": "r²SCAN+rVV10", "program": "dft", "energy_above_hull_meV_per_atom": 0, "magnetic_order": "none"}, "notes_on_the_results": {"notes": ["Every transition is moved up by 0.37 eV, which without the coupling would make the least direct gap 5.30 eV, as in HSE06. The coupling narrows r²SCAN's least direct gap by 0.35 eV, to 4.58 eV, which the shift makes 4.95 eV. It narrows r²SCAN's band gap by 0.35 eV, and the same change turns the 5.30 eV in HSE06 into 4.95 eV.", "Some polarisation reaches 1 per μm at 5.04 eV, and at 5.16 eV all of them do, a spread of 0.13 eV. By axis, it is first reached at 5.04 eV across c and 5.16 eV along c.", "Up to 12 eV, the mean ε₂, smoothed by 0.1 eV, has peaks of 4.3 at 8.0 eV and 4.1 at 9.4 eV.", "Without the coupling, by the same functional and shift, absorption would reach 1 per μm at 5.36 eV, which is 0.06 eV above its band gap of 5.30 eV; the spread between polarisations would be 0.12 eV; the index at 589 nm would be 1.78; the Abbe number would be 34.6; a film's efficiency would be 0.0%."]}, "run_times": {"this_property": ["r²SCAN single point, 2 runs (12 atoms): 19 s (25 k-points) and 53 s (100 k-points) on 4 vCPUs (Intel Xeon).", "r²SCAN single point with band energies, 2 runs (12 atoms, 25 k-points): 32 s (bands at 10 k-points) and 54 s (bands at 29 k-points) on 4 vCPUs (Intel Xeon).", "HSE06 single point with band energies (12 atoms, 25 k-points, bands at 4 k-points): 23 s on 32 vCPUs (Intel Xeon).", "r²SCAN+SOC single point with band energies (12 atoms, 25 k-points, with a search for the band edges over many further k-points): 4.9 min on 16 vCPUs (Intel Xeon).", "r²SCAN+SOC single point with independent-particle optics (12 atoms, 49 k-points, 3,136-point k-mesh for the optics, 170 empty bands): 99 min on 32 vCPUs (Intel Xeon).", "r²SCAN single point with independent-particle optics (12 atoms, 49 k-points, 3,136-point k-mesh for the optics, 85 empty bands): 3.3 min on 16 vCPUs (AMD EPYC).", "r²SCAN single point with independent-particle optics (12 atoms, 49 k-points, 85 empty bands, k·p interpolation between the k-points): 11 min on 4 vCPUs (Intel Xeon).", "Together these used 56 vCPU-hours."]}}